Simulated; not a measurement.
{"formula": "KSbSe2", "space_group": "P-1", "property": "relaxed structure and ground state", "method": {"name": "rVV10", "program": "VASP 6.6.1", "in_general": "The crystal is relaxed with density functional theory in VASP, a plane-wave PAW code, using rVV10, a nonlocal van der Waals functional, with spin. DFT starts from a learned potential's guess (PET-MAD or PET-OMat) where that lies near the starting structure, and from the starting structure too where the guess goes far. A few collinear magnetic orders are tried wherever a moment survives, and the relaxation keeps the starting symmetry unless such an order lowers it. All this is at 0 K, for perfectly ordered crystals, without zero-point energy, spin–orbit coupling or a Hubbard U. VASP gives the energies, forces and stresses, and our own optimiser moves the atoms and the cell, with the stress corrected for the finite cutoff."}, "structure": {"cell": {"a": 6.462, "b": 6.463, "c": 12.621, "alpha": 98.74, "beta": 98.49, "gamma": 102.13}, "sites": [["K", "2i", 0.0599, 0.3089, 0.151], ["K", "2i", 0.437, 0.7409, 0.5929], ["Sb", "2i", 0.0757, 0.2023, 0.6467], ["Sb", "2i", 0.4912, 0.7722, 0.0888], ["Se", "2i", 0.0517, 0.2209, 0.4045], ["Se", "2i", 0.0939, 0.2262, 0.8799], ["Se", "2i", 0.4709, 0.8109, 0.8627], ["Se", "2i", 0.5001, 0.2652, 0.6721]], "relaxed_in": "rVV10", "starting_structure": "a measured one from the Crystallography Open Database", "before_relaxation": {"space_group": "P-1", "cell": {"a": 6.445, "b": 6.45, "c": 12.481, "alpha": 99.25, "beta": 99.44, "gamma": 103.16}, "sites": [["K", "2i", 0.0637, 0.3241, 0.1536], ["K", "2i", 0.4159, 0.7264, 0.5868], ["Sb", "2i", 0.0792, 0.1955, 0.6512], ["Sb", "2i", 0.4912, 0.7759, 0.086], ["Se", "2i", 0.0631, 0.2142, 0.4057], ["Se", "2i", 0.1036, 0.2157, 0.8792], ["Se", "2i", 0.4758, 0.8173, 0.8646], ["Se", "2i", 0.4909, 0.2526, 0.6762]]}}, "values": {"volume_Å3_per_atom": 31.28, "density_g_per_cm3": 4.23, "formation_energy_eV_per_atom": -0.702, "band_gap_eV": 1.16, "least_direct_gap_eV": 1.2, "magnetic_order": "none"}, "measured": ["Measured at an unlisted temperature: a = 6.445 Å, b = 6.450 Å, c = 12.481 Å, α = 99.25°, β = 99.44° and γ = 103.16° (Zeitschrift für Naturforschung B 32, 1346, 1977; COD 7221206). The relaxed volume is 2.6% larger. In the measured cell, the relaxed fractional coordinates put every atom within 0.15 Å of its measured place."], "notes_on_the_results": {"notes": ["Relaxed KSbSe₂: space group P-1, 16 atoms in the primitive cell, 31.28 Å³ per atom, 4.23 g/cm³", "Neighbours: K1 has 7 Se at 3.31 to 3.69 Å. K2 has 7 Se (6 at 3.22 to 3.46 and 1 at 3.93 Å) and 1 K at 3.91 Å. Sb1 and Sb2 have 4 Se at 2.62 to 3.06 Å [SbSe₄, with angles of 88 to 178°]. Se1 has 2 Sb at 2.63 and 3.06 Å and 4 K (3 at 3.22 to 3.34 and 1 at 3.93 Å). Se2 and Se3 have 2 Sb at 2.62 to 2.91 Å (92° apart) and 3 K at 3.31 to 3.43 Å. Se4 has 2 Sb at 2.65 and 3.06 Å and 4 K at 3.30 to 3.69 Å. The shortest K–Sb distance is 3.90 Å and Sb–Sb 3.91 Å.", "Formation energy: −0.702 eV per atom, from bcc K (space group Im-3m), rhombohedral Sb (space group R-3m) and trigonal Se (space group P3_121).", "Magnetism: no moments survive from a start with parallel spins.", "Band gap (rVV10): 1.16 eV, indirect, from the zone-boundary point k = (0.5, 0, 0) to a point near k = (−0.49, 0.47, 0.2). The least direct gap is 1.20 eV, at a point near k = (−0.49, 0.48, 0.09). Here k is in the reciprocal axes of the conventional cell."]}, "run_times": {"this_calculation": ["VASP, rVV10 single point, 2 runs (16 atoms): 58 s (12 k-points, spin-polarised, light settings) and 2.5 min (40 k-points) on 32 vCPUs (AMD EPYC).", "The learned potential PET-OMat, finite-difference Hessian to precondition DFT's relaxation (16 atoms): 9 s on 4 vCPUs (AMD EPYC).", "VASP, rVV10 relaxation (16 atoms, 12 k-points, 5 steps): 3.1 min on 32 vCPUs (AMD EPYC).", "VASP, rVV10 single point with band energies (16 atoms, 24 k-points, bands at 274 k-points): 10 min on 32 vCPUs (AMD EPYC).", "Together these used 9.0 vCPU-hours."]}}